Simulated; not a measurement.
{"formula": "CeOs4B4", "space_group": "P4_2/n", "property": "surface energy and work function", "of": {"face": "(1 0 0)", "termination": "half a plane of Ce, with Os at 0.82 Å beneath it as cut"}, "method": {"name": "r²SCAN on a slab", "program": "dft", "known_error": "In our r²SCAN tests on four faces of Fe and Ni, work functions were 0.25 to 1.0 eV too low, and Fe's mean surface energy matched measurement; other magnets' are untested."}, "notes": ["The slab was started in the crystal's magnetic order, and no other was tried at the face.", "Its f electrons can settle in other orbitals than the crystal's, which isn't checked directly. In our tests that moved a metal's surface energy by about 0.1 J/m², and made an oxide's far too high.", "The surface stress is rough: in our test on one face of a metal, it went from 0.8 to 1.9 N/m with the mesh and the thickness.", "The moments are sizes, for each element's outermost atoms, however deep those lie. Each is within a sphere whose radius is about 0.4 of its atom's shortest bond, so a change in that bond at the face changes the value by that alone.", "The cut leaves half of one plane on each side, and a face that ends in a whole plane can have very different values.", "The slab is bare and stoichiometric. A learned potential (PET-OMat) chose its cut and starting positions, from which r²SCAN relaxed it. A reconstruction may have been missed, and no other thickness was tried.", "The values leave out spin–orbit coupling.", "The remaining notes are on the crystal's structure and ground state.", "r²SCAN leaves the 4f electron of trivalent Ce at the Fermi level, which can make an insulator a metal. A partly filled 4f shell has several states in r²SCAN, and a calculation can end in one that is up to 0.1 eV per atom above the lowest.", "In our tests on intermetallic compounds and pnictides of trivalent Ce, HSE06 closed so narrow a gap in about half, and widened it in most others. So the gap in r²SCAN can be too wide as well as too narrow, and the crystal may be a metal.", "r²SCAN can choose the wrong magnetic order, or give one to a crystal that really has none."], "caution": "Some of these results are doubtful; see the notes after them.", "structure": {"origin_choice": 2, "cell": {"a": 7.551, "c": 3.998}, "sites": [["Ce", "2a", 0.25, 0.25, 0.25], ["Os", "8g", 0.1056, 0.6418, 0.1397], ["B", "8g", 0.0313, 0.9131, 0.1392]], "relaxed_in": "r²SCAN", "starting_structure": "a calculated one from the Materials Project", "slab": {"atoms": 72, "thickness_A": 15.1, "surface_cell": {"a": 8.0, "b": 8.54, "gamma": 117.9}}}, "values": {"surface_energy_J_per_m2": 2.52, "work_function_eV": 3.36, "tensile_surface_stress_averaged_over_directions_N_per_m": -0.5, "outer_atoms_move_out_from_slab_middle_A": {"Ce": -0.24}, "moment_within_spheres_of_topmost_atoms_μB": {"Ce": 0.99}, "their_moment_within_spheres_in_the_crystal_μB": {"Ce": 0.48}}, "ground_state": {"method": "r²SCAN", "program": "dft", "energy_above_hull_meV_per_atom": 0, "magnetic_order": "antiferromagnetic"}, "notes_on_the_results": {"notes": ["Those differ slightly, which adds to the error of any difference between the runs, and can by itself fail a check.", "The cut breaks 19.9 Os–Os (2.72 to 2.78 Å), 13.2 Ce–B (2.91 to 3.06 Å), 13.2 Ce–Os (3.18 to 3.21 Å) and 6.6 Os–B (2.12 Å) bonds per nm², besides 6.6 Ce–B (3.46 Å) contacts, for the two new faces together.", "Another cut of this face gives 2.66 J/m².", "The remaining notes are on the crystal's structure and ground state.", "DFT often gives a metal weak moments that the real one lacks, so this one's may not be real."]}, "run_times": {"this_property": ["The learned potential PET-OMat, first guess at the structure, which DFT may not use (36 atoms): 11 s on 4 vCPUs (Intel Xeon).", "The learned potential PET-OMat, screening and relaxations of candidate slabs, 5 runs: from 14 s (at most 96 atoms) to 2.5 min (at most 143 atoms, 2 faces) on 16 vCPUs (AMD EPYC), summing to 7.8 min.", "r²SCAN relaxation in a fixed cell, with its SCF unconverged (72 atoms, 20 k-points, spin-polarised, cell with vacuum, 3 steps): 1.7 h on 16 vCPUs (AMD EPYC).", "r²SCAN relaxation in a fixed cell (72 atoms, 20 k-points, spin-polarised, cell with vacuum, 6 steps): 3.5 h on 32 vCPUs (Intel Xeon).", "r²SCAN relaxation in a fixed cell (72 atoms, 20 k-points, spin-polarised, cell with vacuum, 7 steps): 3.4 min on one H100 GPU.", "r²SCAN single point, with its SCF unconverged (72 atoms, 42 k-points, spin-polarised, cell with vacuum): 2.5 h on 16 vCPUs (AMD EPYC).", "r²SCAN single point, with its SCF unconverged (72 atoms, 42 k-points, spin-polarised, cell with vacuum): 32 min on 32 vCPUs (AMD EPYC).", "r²SCAN single point, 2 runs (spin-polarised): 5.2 min (36 atoms, 546 k-points) and 2.1 h (72 atoms, 42 k-points, cell with vacuum) on 32 vCPUs.", "r²SCAN single point (72 atoms, 42 k-points, spin-polarised, cell with vacuum): 46 min on one H100 GPU.", "r²SCAN relaxation in a fixed cell, 3 runs (spin-polarised, cell with vacuum): from 3.9 min (72 atoms, 25 k-points, 7 steps) to 22 min (72 atoms, 25 k-points, 8 steps) on 16 vCPUs (AMD EPYC), summing to 32 min.", "r²SCAN single point, 4 runs (spin-polarised): from 2.6 min (36 atoms, 441 k-points) to 10 min (72 atoms, 49 k-points, cell with vacuum) on 16 vCPUs (AMD EPYC), summing to 22 min.", "r²SCAN single point (36 atoms, 612 k-points, spin-polarised): 6.1 min on 32 vCPUs (AMD EPYC).", "Together these used 288 vCPU-hours and 49 min of an H100.", "These runs were for 5 cuts of its faces together."]}}